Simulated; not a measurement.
{"formula": "K2PdI2Br2", "space_group": "Pmm2", "property": "effective masses", "method": {"name": "r²SCAN+rVV10 without spin–orbit coupling or phonons, as the bare bands' conductivity masses, averaged over each edge's carriers at 300 K", "program": "The DFT code and BoltzTraP2 26.3.1"}, "notes": ["A carrier's mass is the harmonic mean over directions.", "The distance to the next band is the least at one k-point, among the states within 0.1 eV of the edge.", "Spin–orbit coupling on its heavy atoms can change the masses markedly.", "Coordinates of k are in the reciprocal axes of the conventional cell."], "caution": "Some of these results are doubtful; see the notes after them.", "structure": {"cell": {"a": 4.352, "b": 7.659, "c": 7.651}, "sites": [["K", "1a", 0, 0, 0], ["K", "1b", 0, 0.5, 0.4362], ["Pd", "1c", 0.5, 0, 0.4678], ["I", "2h", 0.5, 0.2394, 0.7084], ["Br", "2h", 0.5, 0.2309, 0.237]], "relaxed_in": "r²SCAN+rVV10", "starting_structure": "a calculated one from the Open Quantum Materials Database"}, "values": {"electron_mass_mₑ": 0.66, "electron_masses_by_direction_mₑ": {"along b": 0.44, "along c": 0.48, "along a": 4.8}, "electron_density_of_states_mass_mₑ": 0.97, "effective_density_of_conduction_states_at_300_K_per_cm3": 2.4e+19, "conduction_bottom_at": "zone-boundary point k = (0, 0.5, 0.5)", "distance_to_the_next_conduction_band_eV": 4.26, "hole_mass_mₑ": 1.8, "hole_masses_by_direction_mₑ": {"along a": 0.77, "along b": 4.5, "along c": 8.3}, "hole_density_of_states_mass_mₑ": 3.0, "effective_density_of_valence_states_at_300_K_per_cm3": 1.3e+20, "valence_top_at": "zone-boundary point k = (0, 0, 0.5)", "distance_to_the_next_valence_band_eV": 0.03}, "ground_state": {"method": "r²SCAN+rVV10", "program": "dft", "energy_above_hull_meV_per_atom": 64, "magnetic_order": "none"}, "notes_on_the_results": {"notes": ["HSE06 puts the valence top at zone-boundary point k = (0.5, 0, 0), so the holes' masses may differ from these.", "With spin–orbit coupling the valence top is at Γ, so the holes' masses may differ from these.", "The gap of these bands, 0.95 eV, is well under HSE06's with spin–orbit coupling, 1.64, so their edges may be other states than the real ones, or have other shapes.", "The remaining notes are on the crystal's structure and ground state.", "In our tests on compounds of Rh, Ir, Pd, Pt or Au with oxygen or a halogen, so narrow a gap in r²SCAN+rVV10 was typically 45 to 65% narrower than HSE06's, which may itself be too wide."], "on_the_method": {"known_error": "These bands' gap is far from HSE06's, which our tests don't cover, and a light band's mass can then be off by a factor of two or more."}}, "run_times": {"this_property": ["r²SCAN+rVV10 single point with band energies (7 atoms, 90 k-points, bands at 48 k-points): 27 s on 4 vCPUs (Intel Xeon).", "r²SCAN+rVV10 single point with band energies, 5 runs (7 atoms, 90 k-points): from 12 s (bands at 76 k-points) to 29 s (bands at 320 k-points) on 16 vCPUs (Intel Xeon), summing to 1.8 min.", "BoltzTraP2, band interpolation and Boltzmann transport (7 atoms, 4 bands, 579 irreducible k-points): 16 s on 4 vCPUs (AMD EPYC).", "Together these used 32 vCPU-minutes."]}}